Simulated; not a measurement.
{"fragment": "SiClOC(CH3)(CHC(CH3)(O))", "formula": "SiC5H7O2Cl", "face": "ScSi(010)", "about": "Part of a network of reactions for the thermal atomic layer deposition of ScSi on itself. The slab was cut from the crystal at rev-vdW-DF2's lattice (a = 3.975, b = 9.870, c = 3.658 Å), and is 7.6 Å thick, with its lowest 50% of atoms held and Sc and Si outermost. In rev-vdW-DF2 it had the lowest surface energy of 26 endings of 9 low-index faces that aren't polar, each in its smallest cell, at chemical potentials midway between those of the film's equilibria with its two neighbouring solids. In rev-vdW-DF2's tests of this slab with Cl, CO and an adatom, a finer k-mesh than the energies' moved an energy of adsorption by up to 0.01 eV (0.6%), a wider cell (where the site was the same) by 0.007 eV (0.3%), and more held layers by 0.02 eV (1.1%), where the percentages are of those energies' mean size. Its low work function can bring the program's warning of density in the vacuum, but 7.5 Å more vacuum moved the energies of HN(CH₃)₂, CH₃ and Br by at most 0.001 eV (0.1% of their binding).", "method": "Plane-wave PAW DFT. rev-vdW-DF2 made the structures and vibrations, from starts that learned potentials proposed, and r²SCAN+rVV10, optB88-vdW and RPBE are single points on those structures. optB88-vdW is close kin to rev-vdW-DF2, so their agreement shows little, and RPBE has no dispersion, so it binds large fragments too weakly. A star marks what is adsorbed. Each fragment is alone in its cell on a clean face, where a film that grows is crowded and rough. Energies are electronic, with no zero-point energy unless they say so. The slab is Sc32Si32, with its lowest 32 atoms held, in a cell of 1.16 nm² by 25 Å, with a dipole correction. Its k-mesh is 2×2 shifted for structures and 3×3 for energies, which are extrapolated from a Gaussian smearing of 0.2 eV. Each energy had a search for lower electronic states. rev-vdW-DF2's also tested for a magnet, and the other methods have spin only where it found one. Free molecules and solids were relaxed in rev-vdW-DF2 too, in cells and meshes of their own, and each method has one cutoff for them and the slab. Atoms count as bonded within 1.22 times the sum of their covalent radii plus 0.1 Å, and hollows of different stacking aren't told apart. Wavenumbers are with the slab held still, so by the reduced mass the stretch of a bond to one of its atoms is too low, by up to about half where that atom is much the lighter.", "search": "The learned potential PET-MAD relaxed 112 starts, which were made by docking it at random sites. It then tried 96 changes to the lowest. Another learned potential relaxed 144 more starts. DFT relaxed 4 of the proposed structures.", "known_errors": ["Against 9 binding energies of H, O and small molecules on Ru, Rh and Ir, derived from measurements, the mean absolute error was 0.33 eV (29% of the mean size) in rev-vdW-DF2, 0.49 (43%) in r²SCAN+rVV10, 0.33 (29%) in optB88-vdW and 0.29 (25%) in RPBE. In rev-vdW-DF2, all of them were too strong. RPBE's error is mostly that of NH₃ and two alkanes, which it binds too weakly or not at all. In rev-vdW-DF2, 7 differences between them of over 0.2 eV (0.61 on average) were 25% off, and 100% had the right sign. So rev-vdW-DF2 missed our pass mark (0.2 eV and 25%, with differences under 50% off and 85% right in sign). Trends between faces are barely tested. No measured case had a halogen, a precursor or a large ligand, or was on Mo or a compound.", "A random 75 early fragments were searched again, about three times as hard and from another seed. In rev-vdW-DF2 that found a state over 0.1 eV lower (3% of a mean formation energy) in 6 of them, by at most 0.8 eV. The larger ones among them had had about 50 to 65 starts on PET-MAD, where later ones have 112."], "first_starts_that_became_something_else_on_PET-MAD": {"SiOC(CH3)(CHC(CH3)(O))* + Cl*": 64, "cyclo[C(CH3)CHC(CH3)OSiO]* + Cl*": 7, "acac* + Cl* + Si*": 6, "cyclo[C(CH3)(O)CHC(CH3)OSi]* + Cl*": 5, "others": 8}, "formation_energy_eV": {"reaction": "5 CH4(g) + 2 H2O(g) + SiH4(g) + HCl(g) → SiClOC(CH3)(CHC(CH3)(O))* + 11 H2(g)", "rev-vdW-DF2": 0.67, "r²SCAN+rVV10": 1.33, "optB88-vdW": 0.35, "RPBE": 3.62, "range": "3.27 eV, 219% of their mean size (0.98 eV without RPBE)", "signs": "agree"}, "in_rev-vdW-DF2": {"bonded": "C to 1 Sc (×3); O to 1 Sc (×2); C to 2 Sc; Si to 3 Sc and 1 Si; Cl to 1 Sc", "bonds_to_the_slab_Å": {"C5–Sc(s)": [2.81], "O6–Sc(s)": [2.01], "C7–Sc(s)": [2.44], "C9–Sc(s)": [2.44, 2.7], "C10–Sc(s)": [2.82], "O14–Sc(s)": [2.41], "Si15–Si(s)": [2.49], "Si15–Sc(s)": [2.6, 3.13, 3.23], "Cl16–Sc(s)": [2.59]}, "own_bonds_Å": {"C1–C5": 1.5, "C5–O6": 1.32, "C5–C7": 1.39, "C7–C9": 1.47, "C9–C10": 1.52, "C9–O14": 1.46, "O14–Si15": 1.71, "Si15–Cl16": 2.33}, "bader_charge_e": -1.89, "bader_charges_e": {"C1": 0.02, "C5": 0.6, "O6": -1.22, "C7": -0.21, "C9": 0.1, "C10": -0.01, "O14": -1.35, "Si15": 0.86, "Cl16": -0.74}, "work_function_eV": {"clean": 2.93, "with_it": 3.48}, "d_band_centre_of_the_bonded_atoms_when_clean_eV": 1.38, "largest_move_of_a_slab_atom_Å": 0.37, "wavenumbers_cm-1": "70 92 96 112 132 154 173 185 190 193 205 243 269 287 303 313 351 400 429 469 548 583 672 741 809 899 955 988 999 1000 1058 1172 1180 1321 1341 1343 1392 1411 1422 1458 1495 2728 2919 2920 2971 3002 3022 3071", "poses_and_their_eV_above_it_on_the_structures_mesh": [["C to 1 Sc (×3); O to 1 Sc (×2); C to 2 Sc; Si to 3 Sc and 1 Si; Cl to 1 Sc", 0.0], ["O to 1 Sc (×2); C to 1 Sc (×2); C to 2 Sc; Si to 3 Sc and 1 Si; Cl to 1 Sc", 0.01], ["C to 1 Sc (×3); O to 1 Sc (×2); C to 2 Sc; H to 1 Sc; Si to 3 Sc and 1 Si; Cl to 1 Sc", 0.23], ["O to 1 Sc (×2); C to 1 Sc; Si to 2 Sc and 1 Si; Cl to 2 Sc", 0.54]], "structure_Å": "C1 0.00 0.00 3.32; H2 -0.51 -0.93 3.61; H3 0.35 0.51 4.22; H4 0.89 -0.24 2.71; C5 -0.91 0.93 2.55; O6 -0.31 1.99 2.02; C7 -2.28 0.68 2.50; H8 -2.62 -0.22 3.01; C9 -3.33 1.59 2.01; C10 -3.23 3.01 2.55; H11 -3.94 3.74 2.07; H12 -2.21 3.39 2.43; H13 -3.50 3.03 3.62; O14 -4.69 1.16 2.30; Si15 -5.59 -0.18 1.76; Cl16 -4.50 -2.05 2.61; Sc(s) -2.10 0.08 0.14; Sc(s) 0.35 2.59 0.22; Sc(s) -4.80 2.46 0.28; Si(s) -4.75 -0.12 -0.58; Sc(s) -7.51 -0.12 0.00; Sc(s) -4.53 -2.76 0.13"}, "run_times": ["a search for a fragment's poses with the learned potential PET-MAD (80 atoms): 809 s on 16 vCPUs (AMD EPYC).", "relaxations with a learned potential, and not DFT (80 atoms): 32 s on one shared H100.", "rev-vdW-DF2 relaxation of a slab, 5 runs (64 to 80 atoms): 66 to 309 s each on 16 vCPUs (AMD EPYC, Intel Xeon).", "rev-vdW-DF2 single point on a slab, with a search for lower electronic states, 4 runs (64 to 80 atoms): 26 to 457 s each on 16 vCPUs (AMD EPYC, Intel Xeon).", "r²SCAN+rVV10 single point on a slab, with a search for lower electronic states, 2 runs (64 to 80 atoms): 99 to 350 s each on 16 vCPUs (AMD EPYC, Intel Xeon).", "optB88-vdW single point on a slab, with a search for lower electronic states, 2 runs (64 to 80 atoms): 34 to 78 s each on 16 vCPUs (AMD EPYC).", "RPBE single point on a slab, with a search for lower electronic states, 2 runs (64 to 80 atoms): 29 to 48 s each on 16 vCPUs (AMD EPYC, Intel Xeon).", "rev-vdW-DF2 force constants of an adsorbate by finite differences in the DFT code, 3 runs (80 atoms): 376 to 661 s each on 16 vCPUs (AMD EPYC, Intel Xeon)."]}